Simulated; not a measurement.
{"formula": "NbMn4Sn", "space_group": "F-43m", "property": "a calculation that gave no result", "of": {"calculation": "magnetocrystalline anisotropy", "settings": {"functional": "r2SCAN", "self-consistent": false}}, "method": {"name": "magnetocrystalline anisotropy, for the crystal as relaxed in r²SCAN", "program": "dft"}, "notes": ["The remaining notes are on the crystal's structure and ground state.", "r²SCAN can give a metal moments that are too large, or that the real one lacks, and can choose the wrong order."], "caution": "The crystal's structure or ground state is in some doubt; see the notes after the results.", "structure": {"cell": {"a": 7.056}, "sites": [["Nb", "4a", 0, 0, 0], ["Mn", "16e", 0.6248, 0.6248, 0.6248], ["Sn", "4c", 0.25, 0.25, 0.25]], "relaxed_in": "r²SCAN", "starting_structure": "a calculated one from the Alexandria database"}, "ground_state": {"method": "r²SCAN", "program": "dft", "energy_above_hull_meV_per_atom": 111, "magnetic_order": "antiferromagnetic"}, "notes_on_the_results": {"notes": ["The anisotropy is not settled, since the spins' response to spin–orbit coupling comes out unstable. An unstable response may be the method's fault, or the calculated collinear order may be no minimum.", "The remaining notes are on the crystal's structure and ground state.", "In its magnetic order, a distortion shifts atoms by up to 0.04 Å, which is averaged out in the structure that is given."]}, "run_times": {"this_calculation": ["r²SCAN single point with force-theorem magnetic anisotropy, stopped by an error, 3 runs (12 atoms, 216 k-points, spin-polarised): 25 to 62 s each on 16 vCPUs (AMD EPYC), summing to 2.0 min."]}}